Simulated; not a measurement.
{"formula": "YAgTe2O8", "space_group": "I-4", "property": "Bader charges", "method": {"name": "r²SCAN, with Bader's analysis of the density", "program": "our DFT code", "known_error": "In our tests on over 100 crystals, our DFT code's and VASP's mean charges of an element differed by 0.01 e in the median, and by about 0.3 e at most, in perchlorates, where our DFT code's match a calculation with all the electrons."}, "notes": ["A Bader charge is not an oxidation state: in a salt it's usually smaller, and in an alloy it also counts how the atoms share the space.", "Our own script averages the atoms' charges, and gives any maximum of the density on a bond between two like atoms of a non-metal or metalloid to those atoms.", "The values leave out spin–orbit coupling.", "The remaining notes are on the crystal's structure and ground state.", "r²SCAN puts Cu's and Ag's filled d levels too high, so such a compound's gap is typically 0.8 to 1.5 eV too narrow, and can close."], "values": {"mean_charges_e": {"Ag": 0.81, "Y": 2.36, "Te": 3.22, "O": -1.2}, "mean_basin_volumes_Å3": {"Ag": 16.3, "Y": 12.3, "Te": 10.6, "O": 13.5}}, "structure": {"cell": {"a": 5.269, "c": 11.385}, "sites": [["Ag", "2a", 0, 0, 0], ["Y", "2c", 0, 0.5, 0.25], ["Te", "2b", 0, 0, 0.5], ["Te", "2d", 0, 0.5, 0.75], ["O", "8g", 0.1568, 0.2462, 0.4113], ["O", "8g", 0.1779, 0.7422, 0.831]], "relaxed_in": "r²SCAN", "starting_structure": "a calculated one from the Alexandria database"}, "ground_state": {"method": "r²SCAN", "program": "our DFT code", "energy_above_hull_meV_per_atom": 75, "magnetic_order": "none"}, "run_times": {"this_property": ["Our DFT code, r²SCAN single point with Bader charges (12 atoms, 245 k-points): 23 s on 4 vCPUs (AMD EPYC)."]}}